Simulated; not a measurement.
{"property": "XPS core-level shifts at a defect", "host": "wurtzite AlN", "formula": "AlN", "space_group": "P6_3mc", "defect": "Ga on a site of Al next to S on a site of N", "symbol": "Ga_Al–S_N(+1)", "charge": 1, "series": ["Core-level shifts of Ga in wurtzite AlN", "Core-level shifts of S in wurtzite AlN", "Core-level shifts of the host's atoms around a guest on a site of Al next to S on a site of N in wurtzite AlN"], "method": "Every value is calculated by DFT, and not measured, in the plane-wave PAW program VASP 6.6.1. The cell has 160 sites, on a lattice from r²SCAN in our DFT code, with one mean-value k-point, a cutoff of 410 eV, a finer grid for the density than usual and the PAW files Al_GW, Ga_d_GW, N and S_GW. The start is the lowest state of this charge in an earlier search of many sites, shapes and spins, in r²SCAN and HSE06. Its relaxation is in the meta-GGA r²SCAN, as a closed shell. That state's bonds, charges and core levels are used to choose at most three atoms, within 5.5 Å of the defect. On that structure, r²SCAN, the screened hybrid HSE06 and the GGA PBEsol give each one's binding energy as the difference of two total energies (ΔSCF), without and with a whole core hole. Its electron leaves the cell, the valence electrons relax, and the atoms and the other core electrons are held. The hole has no spin, and there is no spin–orbit coupling. Such an energy holds a constant of the PAW file, so only its shift is given, from a reference in the same supercell. Our own code aligns each cell with the perfect one by its far atoms' core levels, and takes out the potential of a charged defect's images, as Kumagai and Oba's point charges (Phys. Rev. B 89, 195205) in the crystal's calculated static permittivity. Bader charges are from critic2, with the smooth valence density summed in the whole density's basins, so they can differ from all-electron ones. The warm-ups start from neutral atoms' density, which in a charged cell draws a harmless warning from VASP's mixer (BRMIX).", "definitions": "A positive shift is to a higher binding energy. It's that between two peaks of one sample, with one Fermi level, in the limit of few defects. A defect that moves the Fermi level also moves all the peaks together, which isn't counted. A charged defect's own potential is counted, with no screening by free carriers or by a nearby defect of the other sign. The initial-state part is from the Kohn–Sham core level in the ground state, and the screening part is the rest, which is negative where the electrons screen the hole better than at the reference. The final state is the one that an SCF with a closed shell reached, and there are no satellites, widths or intensities. Few atoms lie beside a dilute defect, so a shift doesn't show that its peak could be seen. A small v is a vacancy.", "lab_check": "This method missed its lab check, whose mark was a mean miss of 25%. On 36 shifts of a host's atom with one or two known bonds changed, r²SCAN's mean miss was 0.63 eV, or 56% of the measured shifts' mean size (59% in HSE06 and 52% in PBEsol). Of the 34 that were measured at 0.3 eV or more, it gave 33 the right sign and 1 almost no shift, but it gave the smaller shift of Si–H in silicon the wrong sign. All are lines of O, C, Si, Ge or As, so no metal's line was checked, and none was measured at a lone defect in a bulk crystal. They are of the same bond at a surface, at an interface or in a film, where its strain, screening and charge differ. Our shift was too large in 13 of the 14 where our defect was charged (mostly O–H), and too small in 15 of the 22 where it was neutral. On 6 shifts between two forms of a guest, mostly in heavily doped or implanted samples, r²SCAN's mean miss was 2.55 eV (89%), with every sign right. Most of that miss is from two shifts in SiO₂ between forms of opposite charge, which it made about 2.5 times too large.", "known_error": "In our tests in r²SCAN, a cell about twice as large moved 35 shifts at 16 charged defects by a mean 0.02 eV (1.5% of their mean size) and at most 0.08, and 12 shifts at 6 neutral ones by a mean 0.04 eV (6%) and at most 0.15, at a deep defect in silicon. A cutoff of 600 eV with harder PAW files for the light elements moved 20 shifts by a mean 0.01 eV (0.7%). Like atoms' core levels in the perfect cells differ by up to 0.04 eV, and mostly by under 0.01, so a shift of under 0.1 eV means little. Searching 61 defects again, with three times the random moves, found a lower state at 7 of their 183 stable charges (4%).", "notes": ["In our tests on a few gas molecules, the frozen core of this PAW file for S made S 2p shifts about 6% larger than all-electron ΔSCF's in PySCF.", "In our tests on a few gas molecules, the frozen core of this PAW file for Al put two Al 2p shifts a mean 0.15 eV (12%) off all-electron ΔSCF's in PySCF."], "lines": [{"line": "Ga 2p", "atom": "Ga1", "which": "the defect's own Ga", "neighbours_in_r²SCAN": "3 N at 1.90 to 1.91 Å and 1 S at 2.23 Å", "Bader_charge_in_r²SCAN_e": 1.53, "against": "the line of Ga_Al(0) in the same crystal", "shift_eV": {"r²SCAN": 0.77, "HSE06": 0.77, "PBEsol": 0.74}, "agreement_between_methods": "The three methods agree on the sign. They span 0.03 eV, or 4% of their mean size.", "parts_in_r²SCAN_eV": {"initial_state": 0.91, "screening": -0.14}, "alignment_and_images_included_in_r²SCAN_eV": 0.47, "reference_sites_in_r²SCAN": [{"neighbours": "4 N at 1.94 to 1.95 Å", "Bader_charge_e": 1.6}]}, {"line": "S 2p", "atom": "S2", "which": "the defect's own S", "neighbours_in_r²SCAN": "3 Al at 2.20 to 2.26 Å and 1 Ga at 2.23 Å", "Bader_charge_in_r²SCAN_e": -1.52, "against": "the line of S_N(+1) in the same crystal", "shift_eV": {"r²SCAN": -0.02, "HSE06": -0.01, "PBEsol": 0.0}, "agreement_between_methods": "The three methods agree that it's within 0.1 eV of zero. They span 0.02 eV.", "parts_in_r²SCAN_eV": {"initial_state": 0.08, "screening": -0.1}, "alignment_and_images_included_in_r²SCAN_eV": -0.01, "reference_sites_in_r²SCAN": [{"neighbours": "4 Al at 2.21 to 2.26 Å", "Bader_charge_e": -1.69}]}, {"line": "Al 2p", "atom": "Al8", "which": "the Al whose bonds the defect changes most, or one of several such, which is on or near a site of its own, 2.3 Å from the nearest part of the defect", "neighbours_in_r²SCAN": "3 N at 1.85 Å and 1 S at 2.26 Å", "Bader_charge_in_r²SCAN_e": 2.4, "against": "the line of Al in the perfect crystal", "shift_eV": {"r²SCAN": 0.69, "HSE06": 0.71, "PBEsol": 0.65}, "agreement_between_methods": "The three methods agree on the sign. They span 0.06 eV, or 9% of their mean size.", "parts_in_r²SCAN_eV": {"initial_state": 0.77, "screening": -0.08}, "alignment_and_images_included_in_r²SCAN_eV": 0.46, "reference_sites_in_r²SCAN": [{"neighbours": "4 N at 1.89 to 1.90 Å", "Bader_charge_e": 2.41}]}], "structure_in_r²SCAN": {"shape": "One Ga lies on a 4-fold site of Al, with 3 N at 1.90 to 1.91 Å and 1 S at 2.23 Å. One S lies on a 4-fold site of N, with 3 Al at 2.20 to 2.26 Å and 1 Ga at 2.23 Å. Those two atoms are 2.23 Å apart.", "largest_force_eV_per_Å": 0.02, "triplet_above_the_closed_shell_at_this_structure_and_k_point_eV": 5.59, "nearest_and_most_shifted_atoms": {"columns": "atom, x, y and z (Å from the defect's middle), Bader charge (e), and initial-state shift (eV; Al 2p, Ga 2p, N 1s and S 2p) from its own site in the perfect crystal, or for one of the defect's own atoms from its reference", "rows": ["Ga1 0.904 0.524 0.383 +1.53 +0.91", "S2 -0.904 -0.524 -0.383 -1.52 +0.08", "N3 2.306 -0.538 -0.341 -2.18 +0.74", "N4 0.690 2.272 -0.338 -2.18 +0.75", "N5 0.686 0.397 2.281 -2.19 +0.80", "Al6 -2.681 0.529 0.383 +2.39 +0.69", "Al7 -0.886 -2.592 0.380 +2.39 +0.70", "Al8 -0.885 -0.512 -2.638 +2.40 +0.77", "Al9 3.818 0.385 0.278 +2.41 +0.29", "Al10 2.252 3.121 0.276 +2.41 +0.30", "Al11 2.244 -0.524 2.811 +2.41 +0.36", "Al12 0.668 2.208 2.812 +2.41 +0.36", "N13 -0.885 -2.351 -2.875 -2.40 +0.42", "N14 -2.476 0.408 -2.875 -2.40 +0.41", "N15 0.707 0.408 -2.873 -2.40 +0.45", "Al16 0.674 2.191 -2.237 +2.42 +0.40", "Al17 -0.896 -0.518 2.780 +2.42 +0.63", "N18 -0.885 -0.512 -5.249 -2.42 +0.68"]}, "references": {"Ga_Al(0)": "One Ga lies on a 4-fold site of Al, with 4 N at 1.94 to 1.95 Å.", "S_N(+1)": "One S lies on a 4-fold site of N, with 4 Al at 2.21 to 2.26 Å."}, "primitive_cell_Å": ["3.1071 0.0000 0.0000", "-1.5536 2.6908 0.0000", "0.0000 0.0000 4.9789"], "supercell_matrix": [[-4, 0, 0], [1, -2, 2], [2, 5, 0]], "nearest_image_Å": 12.4}, "run_times": ["r²SCAN relaxation in VASP, with core levels and a triplet's single point, 3 runs (160 atoms): 346 to 936 s each on 16 vCPUs (AMD EPYC).", "r²SCAN relaxation of the perfect cell in VASP, with core levels (160 atoms): 212 s on 16 vCPUs (AMD EPYC).", "r²SCAN single point in VASP, and its Bader charges in critic2, 4 runs (160 atoms): 315 to 478 s each on 16 vCPUs (AMD EPYC, Intel Xeon).", "r²SCAN single points without a core hole and with each, in VASP, from a semilocal warm-up, 5 runs (160 atoms): 285 to 753 s each on 16 vCPUs (AMD EPYC, Intel Xeon).", "HSE06 single point without a core hole, in VASP, from a semilocal warm-up, 4 runs (160 atoms): 606 to 705 s each on 16 vCPUs (AMD EPYC, Intel Xeon).", "HSE06 single point with a core hole, in VASP, from a semilocal warm-up, 7 runs (160 atoms): 332 to 777 s each on 16 vCPUs (AMD EPYC, Intel Xeon).", "PBEsol single points without a core hole and with each, in VASP, from a semilocal warm-up, 5 runs (160 atoms): 110 to 414 s each on 16 vCPUs (AMD EPYC).", "PBEsol single point without a core hole, in VASP, from a semilocal warm-up (160 atoms): 184 s on 16 vCPUs (AMD EPYC)."]}